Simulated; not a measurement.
{"formula": "LaIr2Si4", "space_group": "Pnma", "property": "Bader charges", "method": {"name": "r²SCAN, with Bader's analysis of the density", "program": "our DFT code", "known_error": "In our tests on over 100 crystals, our DFT code's and VASP's mean charges of an element differed by 0.01 e in the median, and by about 0.3 e at most, in perchlorates, where our DFT code's match a calculation with all the electrons."}, "notes": ["Sites are numbered by element in the order of the structure's list, and are given only where an element's atoms differ by 0.05 e or more.", "A Bader charge is not an oxidation state: in a salt it's usually smaller, and in an alloy it also counts how the atoms share the space.", "Our own script averages the atoms' charges, and gives any maximum of the density on a bond between two like atoms of a non-metal or metalloid to those atoms.", "Electrons between the atoms, as in an electride, count as an atom's unless the density has a maximum there.", "The values leave out spin–orbit coupling."], "values": {"mean_charges_e": {"La": 1.43, "Ir": -1.77, "Si": 0.53}, "charges_of_unlike_sites_e": {"Si1": 0.91, "Si2": 0.34, "Si3": 0.53, "Si4": 0.34}, "mean_basin_volumes_Å3": {"La": 18.5, "Ir": 22.1, "Si": 13.3}}, "structure": {"cell": {"a": 16.976, "b": 4.205, "c": 6.492}, "sites": [["La", "4c", 0.1409, 0.25, 0.0116], ["Ir", "4c", 0.21, 0.25, 0.4929], ["Ir", "4c", 0.4674, 0.25, 0.2442], ["Si", "4c", 0.0649, 0.25, 0.5362], ["Si", "4c", 0.3034, 0.25, 0.7909], ["Si", "4c", 0.3205, 0.25, 0.1866], ["Si", "4c", 0.4707, 0.25, 0.6401]], "relaxed_in": "r²SCAN", "starting_structure": "a calculated one from the Alexandria database"}, "ground_state": {"method": "r²SCAN", "program": "our DFT code", "energy_above_hull_meV_per_atom": 105, "magnetic_order": "none"}, "run_times": {"this_property": ["Our DFT code, r²SCAN single point with Bader charges (28 atoms, 192 k-points): 48 s on 16 vCPUs (Intel Xeon)."]}}